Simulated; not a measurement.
{"formula": "Be2Sn2As3P", "space_group": "C2", "property": "point defect", "of": {"defect": "Be vacancy"}, "method": {"name": "HSE06 supercell at one k-point, with the atoms held where r²SCAN left them after a search in PBEsol, and corrected for its size", "program": "VASP 6.6.1, with our DFT code for the band gap and the permittivities, and pydefect 0.10.1 for the correction"}, "notes": ["Charges from +2 to −2 were calculated, in a supercell of 48 atoms whose images lie 10.4 Å apart. There, at one mean-value k-point, away from Γ, VASP relaxed 31 defect structures with PBEsol, and then, with r²SCAN, the best at each charge that the defect held. A relaxation stops, often at its first step in the second functional, once it is predicted to gain under 4 meV more in the first or 8 meV in the second, and that gain is counted. One that runs out of steps may have up to 50 meV left. The size correction (after Kumagai and Oba) uses a static permittivity of 12.8 to 13.1 by axis.", "At a charge of 0 or above, the vacancy's holes can bond the anions around it in many ways. So further starting structures brought those anions together, or moved one towards the empty site. The most promising new structures, if any, were also relaxed in r²SCAN, and count where it finds them clearly lower. A still lower one isn't ruled out."], "caution": "Some of these results are doubtful; see the notes after them.", "values": {"host_band_gap_eV": 1.36, "stable_charges": null, "transition_levels": [{"charges": "+2/+1", "above_valence_band_eV": 0.42, "below_conduction_band_eV": 0.95}, {"charges": "+1/-1", "above_valence_band_eV": null, "below_conduction_band_eV": null}, {"charges": "-1/-2", "above_valence_band_eV": 0.5, "below_conduction_band_eV": 0.87}]}, "structure": {"cell": {"a": 12.473, "b": 5.562, "c": 5.561, "beta": 116.28}, "sites": [["Be", "4c", 0.1214, 0, 0.3804], ["Sn", "4c", 0.1241, 0.4876, 0.87], ["As", "2a", 0, 0.7955, 0], ["As", "4c", 0.2499, 0.7439, 0.6952], ["P", "2b", 0, 0.1954, 0.5]], "relaxed_in": "r²SCAN", "starting_structure": "a calculated one from the Open Quantum Materials Database"}, "ground_state": {"method": "r²SCAN", "program": "our DFT code", "energy_above_hull_meV_per_atom": 3, "magnetic_order": "none"}, "notes_on_the_results": {"notes": ["VASP then ran HSE06 on five of the defect's structures and on the perfect cell, with the atoms held. Those are the states that were stable in r²SCAN or might become so, and the hybrid hasn't tested any other charge. The valence-band top is the perfect cell's highest level, moved by r²SCAN's step from its k-point to the true top, and the gap of 1.4 eV is HSE06's by our DFT code. These values leave out spin–orbit coupling, which narrows the ground state's gap by 0.09 eV.", "At a charge of 0 it was run only without spin, between two states that have spin. So a lower state there may have been missed, and the level that skips it isn't settled.", "As the Fermi level rises through the gap, the defect's charge seems to go from +2 to +1, then −1, then −2. (+2/+1) lies 0.42 eV above the valence-band top and 0.95 eV below the conduction-band bottom. (+1/−1) isn't settled, and came out 0.46 eV above the valence-band top and 0.90 eV below the conduction-band bottom. It takes more than one electron at once, but there the charge 0 lies 0.07 eV higher, so near that a negative U isn't shown. (−1/−2) lies 0.50 eV above the valence-band top and 0.87 eV below the conduction-band bottom.", "Counting from the valence-band top, the study from r²SCAN's energies, in the same gap, has (+2/+1) at 0.34 eV; (+1/0) at 0.43 eV; (0/−2) at 0.44 eV.", "At a charge of −2, its nearest P (at first 2.19 Å away) moves by under 0.05 Å on average, and its 3 nearest As (at first 2.28 Å away) move about 0.1 Å inwards. At a charge of −1, with one unpaired electron and 32% of the atoms' spin on one P, its nearest P (at first 2.19 Å away) moves about 0.05 Å outwards, and its 3 nearest As (at first 2.28 Å away) move about 0.1 Å inwards. At a charge of +1, with one unpaired electron and 66% of the atoms' spin on two Sn and two As, one As atom nearby moves 2.0 Å, into the empty site, and then has 1 P at 2.39 Å and 2 As at 2.50 Å. At a charge of +2, one As atom nearby moves 2.1 Å, into the empty site, and then has 1 P at 2.37 Å and 2 As at 2.46 to 2.49 Å.", "At a charge of −1 a carrier has a wide orbital, which in so small a cell gains up to 0.13 eV too much by exchange with itself, so it may be bound that much less.", "At a charge of +1 and +2 it has in effect become As on Be's site beside a vacancy of As. No barrier to that change was calculated, so a plain vacancy may persist, with other levels. Only the nearest neighbours are listed, so longer bonds may be left out.", "The remaining notes are on the crystal's structure and ground state.", "At its size, the gap in r²SCAN is typically 20 to 40% too narrow, by our tests, and can be under half the real one."], "on_the_method": {"known_error": "This sort of defect wasn't checked systematically, but donors' levels deeper than 0.1 eV were 0.3 eV from measured ones on average, and anion vacancies' 0.5 eV."}}, "run_times": {"this_property": ["Our DFT code, r²SCAN single point (8 atoms, 48 k-points): 5 s on 4 vCPUs (AMD EPYC 9R45).", "Our DFT code, HSE06 single point with band energies (8 atoms, 5×5×5 k-mesh, bands at 3 k-points): 2.9 min on 16 vCPUs (AMD EPYC).", "Our DFT code, r²SCAN single point with band energies (8 atoms, 135 k-points, bands at 4 k-points): 10 s on 4 vCPUs (Intel Xeon 6975P-C).", "Our DFT code, r²SCAN DFPT Γ-point phonons, permittivity and Born charges with their ground state (8 atoms, 128 k-points, 432-point k-mesh for the density and further k-points of its own for the field's response): 55 s on 16 vCPUs (AMD EPYC).", "pydefect, finite-size charge corrections, 25 runs: 1 to 4 s each on 4 vCPUs (AMD EPYC), summing to 60 s.", "Its runs, timed or not, include those on the perfect crystal, and the semilocal search for the defect's structures."]}}